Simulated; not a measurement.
{"step": "AlCl3* → AlCl2* + Cl*", "covered_by": "Al*, 4 in the cell, or 3.9 a nm²", "face": "IrAl(110)", "about": "Part of a network of reactions for the thermal atomic layer deposition of IrAl on itself. The slab was cut from the crystal at rev-vdW-DF2's lattice (a = 3.006 Å), and is 6.5 Å thick, with its lowest 50% of atoms held and Al and Ir outermost. In rev-vdW-DF2 it had the lowest surface energy, by only 1 to 3%, of 8 endings of 5 low-index faces that aren't polar, each in its smallest cell, at chemical potentials midway between those of the film's equilibria with its two neighbouring solids. In rev-vdW-DF2's tests of this slab with Cl, CO and an adatom, a finer k-mesh than the energies' moved an energy of adsorption by up to 0.04 eV (2.2%), a wider cell (where the site was the same) by 0.02 eV (1.0%), and more held layers by 0.08 eV (4.1%), where the percentages are of those energies' mean size.", "method": "Plane-wave PAW DFT in our DFT code. rev-vdW-DF2 made the structures and vibrations, from starts that learned potentials proposed, and r²SCAN+rVV10, optB88-vdW and RPBE are single points on those structures. optB88-vdW is close kin to rev-vdW-DF2, so their agreement shows little. RPBE has no dispersion, so it binds large fragments too weakly, to the slab and to each other. A star marks what is adsorbed. Energies are electronic, with no zero-point energy unless they say so. PET-MAD ran with D3 dispersion. The slab is Al32Ir32, with its lowest 32 atoms held, in a cell of 1.02 nm² by 25 Å, with a dipole correction. Its k-mesh is 2×2 shifted for structures and 3×3 for energies, which are extrapolated from a Gaussian smearing of 0.2 eV. Each energy had a search for lower electronic states. rev-vdW-DF2's also tested for a magnet, and the other methods have spin only where it found one. In a bond or a structure the slab's atoms are marked (s) and the layer's (l), and z is from the slab's highest atom under the layer alone. Atoms count as bonded within 1.22 times the sum of their covalent radii plus 0.1 Å, and hollows of different stacking aren't told apart. Wavenumbers are with the slab held still, so by the reduced mass the stretch of a bond to one of its atoms is too low, by up to about half where that atom is much the lighter. The layer is held still too, so the stretch of a heavy atom's bond to one of its light atoms can be several times too low. The layer serves as the surface. Its atoms stay near their places in the lowest arrangement found in which all touch the slab, and none of the slab's moves by over about 1.8 Å. Each energy is taken against that layer alone. Whatever the equation names is added to the whole layer. Whether such a layer would form, or last at a process's temperature, isn't tested here. Each reactant and product is at its lowest found, in a cell of its own with the whole layer.", "the_layer_alone_in_rev-vdW-DF2": {"copies_by_their_bonds": {"Al to 2 Al and 2 Ir": 4}}, "search": "The learned potential PET-MAD began 18 scans and 40 guesses with the bonds half made, and refined the lowest. DFT tried 3 of its lowest paths, and a lower one may exist. Moves between sites are taken to be faster than the step.", "known_errors": ["Against 15 barriers of small molecules on Ru, Rh, Ir and NiAl, derived from measurements (three are those of functionals that match molecular beams, one of them RPBE), the mean absolute error was 0.41 eV (46% of the mean size) in rev-vdW-DF2, 0.50 (55%) in r²SCAN+rVV10, 0.35 (39%) in optB88-vdW and 0.16 (18%) in RPBE. On average rev-vdW-DF2 put the 7 from the gas 0.56 eV (77%) too low, the 5 splittings on the surface 0.29 eV (31%) too low and the 3 recombinations 0.28 eV (22%) too high. In rev-vdW-DF2, 29 differences between them of over 0.2 eV (0.87 on average) were 58% off, and 86% had the right sign. So rev-vdW-DF2 missed our pass mark (0.2 eV and 25%, with differences under 50% off and 85% right in sign). RPBE met it. Trends between faces are barely tested. No measured case had a halogen, a precursor or a large ligand, or was on Mo or a silicide.", "In all 26 whole reactions that were checked against tabulated enthalpies (of metal halides, carbonyls and RuO₄), all four methods put the way from the gaseous precursor to the film too far uphill, by a mean 1.6 to 1.9 eV a molecule (47% to 57% of the mean size). Their spread doesn't show this error, and how it's shared among the steps is unknown.", "That check is of clean faces. Among spectators only two values were checked, water's binding among O on Ru and CO's barrier to burning among O on Rh (with 0.44 of a layer, against the measured 0.5), and the mean absolute error was 0.18 eV (20% of the mean size) in rev-vdW-DF2, 0.33 (37%) in r²SCAN+rVV10, 0.18 (21%) in optB88-vdW and 0.27 (30%) in RPBE. These are too few for a pass.", "A lower arrangement may exist. A fragment that is no step's reactant has seldom had such a start.", "Of 161 random states and tops on covered faces, a search twice as long from another seed found one lower by over 0.1 eV for 29 (18%), by 1.12 eV at most, and only a higher one for 25. It found one for 1 of the 2 that had none.", "In 14 random cases with no spin in the narrower cells, VASP's r²SCAN+rVV10 gave the saddles' heights over their two ends within 0.008 eV of this program's on average (1.0% of their mean size), and 0.04 eV at worst."], "outcome": "The top is a saddle that was converged on DFT's forces, with a negative curvature along its mode. DFT relaxations from its two sides gave the structures before and after it. Those could stop at 0.05 eV/Å, so either may be a shelf and no true minimum.", "top_above_the_reactants_eV": {"covered": {"r²SCAN+rVV10": 0.74, "optB88-vdW": 0.7, "RPBE": 0.68}, "clean": {"rev-vdW-DF2": 0.26, "r²SCAN+rVV10": 0.16, "optB88-vdW": 0.32, "RPBE": 0.35}}, "top_above_the_free_molecule_eV": {"covered": {"r²SCAN+rVV10": -1.59, "optB88-vdW": -1.49, "RPBE": -0.89, "signs": "agree"}, "clean": {"rev-vdW-DF2": -1.82, "r²SCAN+rVV10": -2.14, "optB88-vdW": -1.75, "RPBE": -0.72}}, "rise_of_the_top_from_the_clean_face_eV": {"r²SCAN+rVV10": 0.54, "optB88-vdW": 0.26, "RPBE": -0.17, "signs": "differ, but only by RPBE's"}, "rates": {"about": "By transition-state theory, at kT/h over the highest in free energy of the top and the two sides, with no tunnelling, diffusion or count of equivalent paths. Where two fragments meet, a constant is per site, and is to be multiplied by both coverages. The adsorbate's atoms vibrate harmonically on a rigid slab, with imaginary modes and those under 50 cm⁻¹ raised to that, which understates the entropy of what is loosely bound. They leave out the layer's own vibrations and the entropy of its arrangements. The products apart have no energy here, so no rise to them is counted.", "°C": [200, 300, 400], "forward": {"rev-vdW-DF2_zero_point_change_to_the_top_eV": -0.03, "rev-vdW-DF2_prefactor_over_the_top_at_300_°C_per_s": "5.2e+12", "log10_rate_constant_per_s": {"rev-vdW-DF2": [6.0, 7.2, 8.0], "r²SCAN+rVV10": [5.1, 6.5, 7.4], "optB88-vdW": [5.5, 6.8, 7.7], "RPBE": [5.7, 6.9, 7.8], "range": [0.9, 0.7, 0.6], "range_without_RPBE": [0.9, 0.7, 0.6]}}, "from_the_gas": {"about": "Of an ideal gas that is trapped at every collision, and then either leaves or takes this step, on 15 sites a nm².", "collisions_per_site_and_s_at_10_Pa": [7000.0, 6400.0, 5900.0], "log10_chance_per_collision": {"rev-vdW-DF2": [0.0, 0.0, 0.0], "r²SCAN+rVV10": [0.0, 0.0, 0.0], "optB88-vdW": [0.0, 0.0, 0.0], "RPBE": [0.0, 0.0, 0.0], "range": [0.0, 0.0, 0.0], "range_without_RPBE": [0.0, 0.0, 0.0]}}}, "in_rev-vdW-DF2": {"apart": {"AlCl3*": "Al to 1 Al; Cl to 1 Al"}, "along_the_path": {"before": {"eV_against_the_top_on_the_structures_mesh": -0.62, "parting_Al1–Cl2_Å": 2.17, "bonded": "Al to 1 Al; Cl to 1 Al"}, "top": {"eV_against_the_top_on_the_structures_mesh": 0.0, "parting_Al1–Cl2_Å": 2.63, "bonded": "Al to 1 Al; Cl to 1 Al (×2)"}, "after": {"eV_against_the_top_on_the_structures_mesh": -0.8, "parting_Al1–Cl2_Å": 5.8, "bonded": "Al to 1 Al; Cl to 1 Al (×2)"}}, "at_the_top": {"bonds_to_the_slab_Å": {"Al1–Al(l)": [2.72], "Cl2–Al(l)": [2.45], "Cl3–Al(l)": [2.26]}, "own_bonds_Å": {"Al1–Cl2": 2.63, "Al1–Cl3": 2.45, "Al1–Cl4": 2.13}, "bader_charge_e": -1.28, "bader_charges_e": {"Al1": 1.24, "Cl2": -0.85, "Cl3": -0.87, "Cl4": -0.8}, "work_function_eV": {"the_layer_alone": 4.16, "with_it": 4.91}, "wavenumbers_cm-1": "95i 41 56 58 74 87 109 131 182 204 284 489", "structure_Å": "Al1 0.00 0.00 3.53; Cl2 2.19 1.45 3.35; Cl3 1.06 -2.18 3.87; Cl4 -0.36 0.59 5.54; Al(l) -2.03 -0.26 1.74; Al(l) 3.93 2.00 1.73; Al(l) 0.90 -2.70 1.67"}}, "notes": ["On the clean face, the saddle's mode hardly changes the reacting Al–Cl distance, so it's mainly another motion, such as a turn, a slide or an approach to the slab."], "doubts": ["Some of these results are doubtful; see the notes after them."], "notes_on_the_results": {"doubts": ["On PET-MAD 44 of 112 starts of AlCl3* broke up, so it may split as it lands. Its state is only the lowest that stayed whole."]}, "run_times": ["a search for a fragment's layers with the learned potential PET-MAD (84 atoms): 885 s on 16 vCPUs (AMD EPYC).", "anneals by molecular dynamics, and relaxations with a learned potential, and not DFT (68 atoms): 103 s on one shared H100.", "relaxations with a learned potential, and not DFT (68 atoms): 1 s on one shared H100.", "rev-vdW-DF2 relaxation of a slab in our DFT code, 5 runs (68 atoms): 38 to 209 s each on 16 vCPUs (AMD EPYC, Intel Xeon).", "rev-vdW-DF2 single point on a slab in our DFT code, with a search for lower electronic states, 4 runs (68 to 72 atoms): 30 to 530 s each on 16 vCPUs (AMD EPYC, Intel Xeon).", "a search for a fragment's poses with the learned potential PET-MAD (72 atoms): 550 s on 16 vCPUs (Intel Xeon).", "a search for a step's saddles with the learned potential PET-MAD (72 atoms): 817 s on 16 vCPUs (AMD EPYC).", "rev-vdW-DF2 search for a saddle and its ends in our DFT code, with the learned potential PET-MAD choosing the steps (72 atoms): 1,175 s on 16 vCPUs (AMD EPYC).", "r²SCAN+rVV10 single point on a slab in our DFT code, with a search for lower electronic states, 2 runs (68 to 72 atoms): 119 to 124 s each on 16 vCPUs (AMD EPYC).", "optB88-vdW single point on a slab in our DFT code, with a search for lower electronic states, 2 runs (68 to 72 atoms): 35 to 75 s each on 16 vCPUs (AMD EPYC, Intel Xeon).", "RPBE single point on a slab in our DFT code, with a search for lower electronic states, 2 runs (68 to 72 atoms): 22 to 41 s each on 16 vCPUs (AMD EPYC, Intel Xeon).", "rev-vdW-DF2 force constants of an adsorbate by finite differences in our DFT code (72 atoms): 223 s on 16 vCPUs (AMD EPYC)."]}